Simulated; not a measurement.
{"formula": "MgCu2", "space_group": "Fd-3m", "property": "sound speeds, the Debye temperature, and rough estimates of the thermal conductivity", "method": {"name": "Christoffel's equation for sound, starting from the crystal as relaxed in revPBE", "program": "dft", "run_in": "revPBE", "by_quantity": ["Debye temperature, longitudinal speed of sound, transverse speed of sound: revPBE, from the elastic constants"], "in_general": "The elastic constants, from strained cells in the ground state's own method, give the speeds and the Debye temperature. Cahill's model gives the conductivity of a glass, and Slack's formula a rough one for the crystal, with no scattering calculated and the anharmonicity guessed from Poisson's ratio. In our test on 51 measured crystals, with r²SCAN's elastic constants, Slack's was typically off by a factor of 2.6, either way. The ground state's own program gives the stresses. Our own scripts fit the elastic constants to them, and apply the published formulas.", "as_run": ["The strained cells have a Gaussian smearing of 0.1 eV, on a k-mesh whose supercell is about 100 Å across."]}, "structure": {"origin_choice": 2, "cell": {"a": 7.104}, "sites": [["Mg", "8a", 0.125, 0.125, 0.125], ["Cu", "16d", 0.5, 0.5, 0.5]], "relaxed_in": "revPBE", "starting_structure": "a measured one from the Crystallography Open Database"}, "values": {"longitudinal_sound_speed_of_a_polycrystal_in_km/s": 4.89, "shear_sound_speed_of_a_polycrystal_in_km/s": 2.54, "Debye_mean_of_the_sound_speeds_in_km/s": 2.83, "highest_sound_speed_in_any_direction_in_km/s": 5.05, "lowest_sound_speed_in_any_direction_in_km/s": 2.22, "acoustic_impedance_of_a_polycrystal_in_MRayl": 27.4, "Debye_temperature_from_the_elastic_constants_in_K": 342, "least_lattice_thermal_conductivity_at_300_K_by_Cahill's_model_in_W/(m_K)": 0.83, "lattice_thermal_conductivity_at_300_K_by_Slack's_formula_in_W/(m_K)": null}, "notes_on_the_results": {"notes": ["Sound, from the elastic constants by the DFT code's revPBE: in a polycrystal 4.89 km/s lengthwise and 2.54 in shear, from a bulk modulus of 85.7 GPa, a shear modulus of 36.2 GPa and a density of 5.61 g/cm³. Its acoustic impedance is 27.4 MRayl.", "The three waves' speeds in km/s are 4.68, 2.77 and 2.77 along a. Over all directions they range from 2.22 to 5.05.", "Debye temperature: 342 K, from a mean speed of 2.83 km/s, which is over the single crystal's directions and weights the slowest waves most.", "Cahill's model gives 0.83 W/(m K) at 300 K for the conductivity that its lattice would have as a glass, which is roughly the least that it could have.", "In revPBE it is a metal, whose electrons carry and scatter heat, so Slack's estimate is left out.", "The strained cells have a Gaussian smearing of 0.1 eV, on a k-mesh whose supercell is about 100 Å across. A Gaussian smearing of 0.1 eV, as here, can hide a softness that comes from flat bands at the Fermi level, and this calculation tests neither that width nor its k-mesh."]}, "run_times": {"this_calculation": ["revPBE relaxation in a fixed cell for the elastic constants, 2 runs (6 atoms, 20×20×20 k-mesh, 3 steps): 6.0 to 7.9 min each on 4 vCPUs (Intel Xeon)."]}}